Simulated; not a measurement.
{"formula": "C6H12O6", "space_group": "P2_1", "property": "refractive index and optical absorption", "method": {"name": "r²SCAN+rVV10 by independent particles, moved to HSE06's gap, without excitons, local fields, phonons or spin–orbit coupling", "program": "dft", "known_error": "In our tests on three crystals of molecules or rare-gas atoms the refractive index was 6 to 9% too high, partly because their relaxed cells are denser than the measured ones."}, "notes": ["The onsets rest on HSE06's gap, which is too narrow in such crystals, and leave out excitons, which lower a real edge and so take back much of that error, or reverse it. In our two tests, that gap lay 0.3 and 0.4 eV above the measured edge of absorption.", "Coordinates of k are in the reciprocal axes of the conventional cell.", "The remaining notes are on the crystal's structure and ground state.", "In a crystal of molecules, the gap in r²SCAN+rVV10 was typically 35 to 45% narrower than by G₀W₀ in our tests."], "values": {"refractive_index_at_long_wavelengths": 1.59, "electronic_permittivity": 2.52, "refractive_index_at_589_nm": 1.6, "refractive_index_at_589_nm_by_polarisation": {"at 31° from c": 1.59, "along b": 1.6, "at 48° from a": 1.61}, "birefringence_at_long_wavelengths": 0.02, "birefringence_at_589_nm": 0.021, "abbe_number": 82, "onset_of_direct_absorption_at_1_per_μm_eV": 7.57, "onset_above_band_gap_eV": 0.24, "onset_of_direct_absorption_at_10_per_μm_eV": 8.4, "direct_absorption_at_589_nm_per_μm": 0, "efficiency_of_an_ideal_solar_cell_0.5_μm_thick_by_direct_absorption_percent": 0.0}, "structure": {"cell": {"a": 6.148, "b": 8.94, "c": 6.737, "beta": 107.36}, "sites": [["C", "2a", 0.0468, 0, 0.2946], ["C", "2a", 0.063, 0.024, 0.0751], ["C", "2a", 0.1042, 0.8392, 0.3646], ["C", "2a", 0.3031, 0.9832, 0.071], ["C", "2a", 0.3358, 0.7882, 0.3506], ["C", "2a", 0.362, 0.8231, 0.1374], ["H", "2a", 0.0232, 0.2671, 0.7396], ["H", "2a", 0.0373, 0.1432, 0.0379], ["H", "2a", 0.1129, 0.1922, 0.4354], ["H", "2a", 0.1273, 0.523, 0.7027], ["H", "2a", 0.1617, 0.8939, 0.6631], ["H", "2a", 0.1869, 0.499, 0.1858], ["H", "2a", 0.2481, 0.7497, 0.0214], ["H", "2a", 0.3537, 0.1046, 0.8468], ["H", "2a", 0.368, 0.3484, 0.9628], ["H", "2a", 0.4235, 0.0579, 0.1801], ["H", "2a", 0.4733, 0.8446, 0.4698], ["H", "2a", 0.4873, 0.1067, 0.5481], ["O", "2a", 0.0823, 0.8156, 0.5652], ["O", "2a", 0.1083, 0.4363, 0.0667], ["O", "2a", 0.199, 0.0984, 0.436], ["O", "2a", 0.3302, 0.9979, 0.8699], ["O", "2a", 0.3511, 0.6308, 0.387], ["O", "2a", 0.4078, 0.2916, 0.8547]], "relaxed_in": "r²SCAN+rVV10", "starting_structure": "a measured one from the Crystallography Open Database"}, "ground_state": {"method": "r²SCAN+rVV10", "program": "dft", "energy_above_hull_meV_per_atom": 192, "magnetic_order": "none"}, "notes_on_the_results": {"notes": ["Every transition is moved up by 1.33 eV, which makes the least direct gap 7.47 eV, as in HSE06. The band gap in HSE06 is 7.33 eV, and without phonons nothing is absorbed between the two.", "The transition across r²SCAN+rVV10's least direct gap, at a point near k = (0, 0.33, 0.5), is weak: its Kane energy 2|p|²/m is 0.06 eV, as a mean over polarisations. That is summed over the 2 transitions within about 0.03 eV of the lowest. The first transition at that point whose mean Kane energy is 1 eV or more lies 2.64 eV higher.", "Some polarisation reaches 1 per μm at 7.54 eV, and at 7.67 eV all of them do, a spread of 0.13 eV. The first polarisation lies at 3° from c and the last at 52° from a, 53° apart.", "The remaining notes are on the crystal's structure and ground state.", "Its volume ends 5% smaller than in the measured structure from which it began. The calculation leaves out thermal and zero-point expansion.", "Another structure of this formula, a measured one (COD 5000199) in space group P2_12_12_1, made of separate C₃H₆O₃ molecules, lies 42 meV per atom below the crystal."]}, "run_times": {"this_property": ["HSE06 single point with band energies (48 atoms, 20 k-points, bands at 7 k-points): 41 s on 16 vCPUs (Intel Xeon).", "r²SCAN+rVV10 single point with independent-particle optics (48 atoms, 48 k-points, 24-point k-mesh for the optics, 176 bands, k·p interpolation between the k-points): 47 s on 16 vCPUs (Intel Xeon).", "r²SCAN+rVV10 single point with independent-particle optics (48 atoms, 48 k-points, 1 k-point for the optics, 75 empty bands): 42 s on 16 vCPUs (Intel Xeon).", "Together these used 35 vCPU-minutes."]}}